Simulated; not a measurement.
{"formula": "LaAuGaAl2", "space_group": "Imm2", "property": "optical response and colour of a metal", "method": {"name": "r²SCAN", "program": "dft", "known_error": "In our tests on 21 metals, its reflectance near 633 nm missed the measured one by 4 percentage points in the median, but by 19 to 28 in copper, TiN and AuAl₂, and in an earlier test by 38 in VN."}, "notes": ["The spectrum is that of independent particles, without local fields or spin–orbit coupling. The free electrons' damping isn't calculated, but taken as 0.1 eV. The transitions between bands are smeared by 0.1 eV, and their lifetimes, which would smooth peaks and dips, are left out.", "A reflectance is a flat surface's at normal incidence, and the colour is that of its mirror reflection in daylight. They and ε are means over polarisations. The film is free-standing and has that mean ε, and the sunlight is AM1.5G. The sphere is far smaller than the wavelength, and a value for a range is a mean over photon energy. The dip is the lowest clear local minimum from 390 to 750 nm, and its place is only rough.", "r²SCAN puts the filled d bands of Au too high, so any transitions from them begin too low, in a true metal by some tenths of an eV. r²SCAN misplaces the f levels of La, so the transitions from or to them are unreliable.", "The lowest plasmon is taken as the first energy at which ε₁ rises through zero with an ε₂ under 2, or under 5 if that zero is sharp. The strongest peak of energy loss can lie far higher. Over 8 eV ε₁ often grazes zero, so the plasmon can be many eV wide, and another zero could have counted. Its energy hasn't been tested against measurement."], "values": {"unscreened_plasma_energy_of_free_electrons_eV": 4.21, "least_unscreened_plasma_energy_over_polarisations_eV": 3.99, "polarisation_of_plasmon_and_onset": "none, as they are those of the mean ε", "lowest_plasmon_eV": 13.22, "interband_onset_eV": null, "reflectance_percent": {"450 nm": 53, "550 nm": 57, "633 nm": 60, "650 nm": 61}, "permittivity_at_633_nm": {"ε1": -4.7, "ε2": 25}, "dip_in_reflectance": {"wavelength_nm": 460, "reflectance_percent": 53}, "interband_ε2": {"0.5 eV": 25, "0.75 eV": 45, "1 eV": 38, "1.25 eV": 33, "1.5 eV": 32, "2 eV": 24, "3 eV": 17, "5 eV": 7.5}, "plasmonic_quality_−ε1/ε2_at_633_nm": 0.19, "colour_CIELAB": {"L*": 80, "a*": 0, "b*": 4, "C*": 4}, "sunlight_absorbed_by_an_opaque_piece_percent": 40, "daylight_through_a_10_nm_film_percent": 20, "width_of_hyperbolic_range_eV": 0.0, "absorption_of_a_small_sphere_in_water_um2_per_um3": {"400 to 700 nm": 13, "700 to 1350 nm": 4.3}, "mean_interband_ε2_from_800_to_2500_nm": 37}, "structure": {"cell": {"a": 4.352, "b": 4.399, "c": 10.818}, "sites": [["La", "2a", 0, 0, 0], ["Au", "2a", 0, 0, 0.3648], ["Ga", "2b", 0, 0.5, 0.236], ["Al", "2a", 0, 0, 0.5951], ["Al", "2b", 0, 0.5, 0.7418]], "relaxed_in": "r²SCAN", "starting_structure": "a calculated one from the Alexandria database"}, "ground_state": {"method": "r²SCAN", "program": "dft", "energy_above_hull_meV_per_atom": 31, "magnetic_order": "none"}, "notes_on_the_results": {"notes": ["The free electrons' plasma energy is 4.21 eV (4.4 along a, 4.2 along b and 4.0 along c). The mean ε₁ first rises through zero at 0.52 eV, but with an ε₂ of 40 that is too damped to count as a plasmon. The lowest zero that is sharp, or has little loss, is the plasmon at 13.22 eV.", "Up to 8 eV, the mean ε₂ of the transitions between bands has a local peak of 45 at 0.8 eV. It is already over 1 at 0.3 eV, the lowest energy that is looked at, so no onset is given. A clear window, in which it stays under 1 just above the plasmon, is looked for only where the plasmon lies under 5 eV.", "At 633 nm, by axis, ε is −8.4 + 30i along a, −8.7 + 26i along b and 2.9 + 20i along c. Depending on the polarisation, it reflects 65% along a, 65% along b and 52% along c, a contrast of 14 points by the unrounded values.", "The absorption of a small sphere of it in water has no strong, clear peak between 0.5 and 5 eV, but rises to 73 μm² per μm³ by 5 eV. The sphere's plasmon needs ε₁ near −3.5 and a small ε₂.", "From 1.64 eV to 3.09 eV, ε₁ is negative for one polarisation and positive for another, and that is the widest of several such stretches. But to count as hyperbolic it has to be larger in size than ε₂ in both, and no such range is 0.05 eV wide. Within that stretch it comes nearest at 1.80 eV, where ε is −5.9 + 37i along a, −6.5 + 33i along b and 3.9 + 21i along c."]}, "run_times": {"this_property": ["r²SCAN single point with independent-particle optics (5 atoms, 576 k-points, 68 bands, k·p interpolation between the k-points): 65 s on 4 vCPUs (AMD EPYC)."]}}